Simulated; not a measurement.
{"formula": "Na3Y2PuTe6", "space_group": "C2/m", "property": "relaxed structure and formation energy", "method": {"name": "r²SCAN+rVV10", "program": "dft", "known_error": "On compounds of Pa to Cm in our tests, with or without rVV10, it missed over 50 measured formation enthalpies by 0.07 to 0.08 eV per atom and 147 volumes by 2.2% on average."}, "notes": ["A learned potential took the relaxation's first steps, and DFT finished it. No distortion of lower symmetry was looked for, except any that an order of spins or orbitals brings, so the crystal may be unstable against one.", "The values with spin–orbit coupling rest on a further run, with no atom moved and the spins started along c. All the others leave it out. With Pa to Cm we haven't tested the coupling's effect on the formation energy against measurement, and it can differ much between functionals and between programs.", "The hull is built from a list of measured and predicted phases of these elements, in the same method. Most of those were relaxed by a learned potential and then loosely by DFT, which in a few left the potential's cell as it was.", "In our tests the cohesive energies of 22 transition metals missed by 0.4 eV per atom on average, and a compound carries its elements' errors in proportion.", "In our tests the cohesive energies of Th to Cm missed by up to 1 eV per atom.", "The density takes Pu's mass number as 244.", "A label such as Na1 counts that element's sites, in the structure's order.", "The formation energy is relative to bcc Na, hcp Y (ferromagnetic in r²SCAN+rVV10, unlike the real metal; the moments lower that metal by about 40 meV per Y atom), distorted δ-Pu (not its usual form, antiferromagnetic in r²SCAN+rVV10, unlike the real metal) and trigonal Te.", "Our list of phases has no other structure of this formula, so none was compared.", "A partly filled 5f shell has several states in r²SCAN, and a calculation can end in one that is up to 0.1 eV per atom above the lowest, with another gap and another ranking of the magnetic orders.", "The moments on plutonium are the spins alone, without the orbital moment, which opposes the spin and is usually as large or larger. The real moments on plutonium, and their order, may be quite different, or they may vanish. With five 5f electrons plutonium's real moment is about 1 μB at most, and with six it is zero, so a larger spin here doesn't mean a larger real moment.", "Plutonium has no stable isotope, so this crystal is radioactive.", "Its gap is called direct or indirect in the zone of the magnetic cell, which is twice as large as the crystal's primitive cell and folds its bands.", "With moments on an open 5f shell, the gap in r²SCAN+rVV10 was typically one to two thirds of HSE06's in our tests, both without spin–orbit coupling, which may narrow them.", "r²SCAN+rVV10 can choose the wrong magnetic order, or give one to a crystal that really has none."], "structure": {"cell": {"a": 7.666, "b": 13.359, "c": 7.834, "beta": 109.24}, "sites": [["Na", "2a", 0, 0, 0], ["Na", "4g", 0, 0.3354, 0], ["Y", "4h", 0, 0.1668, 0.5], ["Pu", "2d", 0, 0.5, 0.5], ["Te", "4i", 0.2408, 0, 0.7368], ["Te", "8j", 0.2481, 0.3305, 0.737]], "relaxed_in": "r²SCAN+rVV10", "before_relaxation": {"source": "a calculated one from the Alexandria database", "space_group": "C2/m", "cell": {"a": 7.727, "b": 13.379, "c": 7.96, "beta": 108.87}, "sites": [["Na", "2a", 0, 0, 0], ["Na", "4g", 0, 0.3341, 0], ["Y", "4h", 0, 0.1668, 0.5], ["Pu", "2d", 0, 0.5, 0.5], ["Te", "4i", 0.2404, 0, 0.7333], ["Te", "8j", 0.2465, 0.3313, 0.7333]]}}, "values": {"formation_energy_eV_per_atom": -1.507, "energy_above_hull_meV_per_atom": 0, "cohesive_energy_eV_per_atom": 4.07, "band_gap_eV": 0.83, "gap_is_direct": false, "least_direct_gap_eV": 0.94, "density_g_per_cm3": 5.51, "volume_Å3_per_atom": 31.56, "magnetic_order": "antiferromagnetic", "kind_of_order_is_decided_in_this_method": true, "net_moment_μB_per_formula_unit": 0.0, "formation_energy_with_spin_orbit_eV_per_atom": -1.492, "band_gap_with_spin_orbit_eV": 0.75, "dimensions_of_bonding": 3, "is_polar": false, "nearest_neighbours_Å": {"Y–Te": 3.09, "Pu–Te": 3.13, "Na–Te": 3.19}, "neighbours": {"Na1": "6 Te (2 at 3.19 and 4 at 3.24 Å) [NaTe₆ octahedron, angles 87 to 93°]", "Na2": "6 Te (2 at 3.20, 2 at 3.22 and 2 at 3.23 Å) [NaTe₆ octahedron, angles 86 to 94°]", "Y": "6 Te at 3.09 Å [YTe₆ octahedron]", "Pu": "6 Te (2 at 3.13 and 4 at 3.14 Å) [PuTe₆ octahedron]", "Te1": "2 Y at 3.09 Å, 1 Pu at 3.13 Å and 3 Na (1 at 3.19 and 2 at 3.22 Å)", "Te2": "2 Y at 3.09 Å, 1 Pu at 3.14 Å and 3 Na (1 at 3.20, 1 at 3.23 and 1 at 3.24 Å)"}, "lowest_mixture_of_other_formulas": [{"formula": "NaYTe2", "space_group": "R-3m", "share_of_atoms": 0.667, "formation_energy_eV_per_atom": -1.577, "structure_is_by_analogy": true}, {"formula": "NaPuTe2", "space_group": "R-3m", "share_of_atoms": 0.333, "formation_energy_eV_per_atom": -1.364, "structure_is_from": "Alexandria"}], "energy_above_that_mixture_meV_per_atom": -1}, "notes_on_the_results": {"notes": ["Through its 6 Te, each Na shares edges with 6 Na, 4 Y and 2 Pu, and corners with 4 Y and 2 Pu. Through its 6 Te, Y shares edges with 6 Na, 3 Y and 3 Pu, and corners with 6 Na. Through its 6 Te, Pu shares edges with 6 Na and 6 Y, and corners with 6 Na."]}, "run_times": {"relaxation_and_ground_state": ["The learned potential PET-OMat, first guess at the structure, which DFT may not use (12 atoms): 9 s on 4 vCPUs (AMD EPYC).", "r²SCAN+rVV10 single point (12 atoms, 3×3×3 k-mesh, spin-polarised): 3.4 min on 4 vCPUs (Intel Xeon).", "r²SCAN+rVV10 single point, 10 runs (spin-polarised): from 24 s (12 atoms, 60 k-points, light settings) to 2.4 min (12 atoms, 180 k-points) on 16 vCPUs (Intel Xeon), summing to 13 min.", "r²SCAN+rVV10 single point (24 atoms, 90 k-points, spin-polarised): 18 min on 32 vCPUs (Intel Xeon).", "r²SCAN+rVV10 relaxation (12 atoms, 60 k-points, spin-polarised, 6 steps): 3.1 min on 16 vCPUs (Intel Xeon).", "r²SCAN+rVV10 single point, with its SCF unconverged (24 atoms, 90 k-points, spin-polarised): 12 min on 16 vCPUs (Intel Xeon).", "r²SCAN+rVV10 single point with band energies, 2 runs (24 atoms, 90 k-points, spin-polarised): 16 min (bands at 115 k-points) and 18 min (bands at 22 k-points) on 32 vCPUs (Intel Xeon).", "r²SCAN+rVV10 single point with band energies (24 atoms, 24 k-points, bands at 12 k-points, spin-polarised): 10 min on 16 vCPUs (Intel Xeon).", "r²SCAN+rVV10+SOC single point with band energies (24 atoms, 24 k-points, bands at 12 k-points): 49 min on 16 vCPUs (Intel Xeon).", "Together these used 51 vCPU-hours."]}}